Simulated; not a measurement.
{"formula": "Y5GeSi2", "space_group": "I4/mcm", "property": "magnetic moments under pressure", "method": {"name": "r²SCAN, from cells of slightly less and more volume with the shape and atoms relaxed, at 0 K", "program": "dft", "known_error": "In our tests of r²SCAN on three strongly magnetic metals, the net moment's fall with pressure was within 12% of the measured one in two of them, but three times too small in YFe₂, and in 29 crystals whose d ln m/d ln V was 1 or more, another meta-GGA found no magnetic order in half, and typically differed by a factor of two in the rest."}, "caution": "Some of these results are doubtful; see the notes after them.", "values": {"log_moment_slope_with_log_volume": null, "hydrostatic_bulk_modulus_GPa": null}, "structure": {"cell": {"a": 7.596, "c": 13.589}, "sites": [["Y", "4c", 0, 0, 0], ["Y", "16l", 0.1686, 0.6686, 0.1437], ["Ge", "4a", 0, 0, 0.25], ["Si", "8h", 0.3715, 0.8715, 0]], "relaxed_in": "r²SCAN", "starting_structure": "a calculated one from the Alexandria database"}, "ground_state": {"method": "r²SCAN", "program": "dft", "energy_above_hull_meV_per_atom": 59, "magnetic_order": "ferromagnetic"}, "notes_on_the_results": {"notes": ["Under pressure the cell's shape doesn't follow smoothly, so the numbers that follow may be far off, and don't count as results. With 2% less and more volume (steps of 0.02 in ln V), and the shape and atoms relaxed, in the same magnetic order, the pressure changes by +1.34 and −1.13 GPa, which is a bulk modulus of 61.8 GPa. Each 1% of volume changes a by 0.41% and c by 0.19%. The integral of the spin density's size, which is 0.16 μB per atom, changes by +3.46% when squeezed and by −1.96% when stretched. Those make no single slope, as where the spin state changes. The squeezed side alone gives a d ln m/d ln V of −1.73 and the stretched side −0.98, and neither counts as a result.", "Its elastic constants didn't settle whether the structure is mechanically stable, and these results are for it with its symmetry kept.", "The remaining notes are on the crystal's structure and ground state.", "DFT often gives a metal weak moments that the real one lacks, so this one's may not be real."]}, "run_times": {"this_property": ["r²SCAN relaxation in a fixed cell, 7 runs (16 atoms, 245 k-points, spin-polarised): from 46 s (2 steps) to 2.8 min (4 steps) on 16 vCPUs, summing to 10 min."]}}